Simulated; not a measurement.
{"film": "amorphous In–Ga–Zn oxide (In:Ga:Zn = 1:2:1)", "defect": "one added H", "method": "Plane-wave PAW DFT in VASP 6.6.1, with the potentials In_d, Ga_d_GW, Zn, O and H, at 450 eV, in a periodic amorphous cell of about 72 metal atoms, made self-consistent at the one k-point (¼, ¼, ¼). Each run begins with a rough one in PBEsol, which in a charged cell gives a BRMIX warning, as it starts from neutral atoms. Every run is a single point at a structure that r²SCAN relaxed in our DFT code, in a cell that a learned potential had quenched. A defect's structure is a minimum from a search about one site. It needn't be the lowest there, nor its charge the stable one. The cell has one defect for about 100 O, and a uniform background cancels any charge. Its O are matched to the perfect film's by the least movement, which also names any vacant site, and a distance from the defect is from the nearest of that site and its H. r²SCAN and LAK are meta-GGAs, and HSE06 is a screened hybrid. A shift is a core electron's binding energy, as XPS sees it, less its element's mean in the perfect cell. An initial-state shift has no hole, and is that of the depth of r²SCAN's 1s level, for the metals too. A shift with the hole comes from the cost in total energy of taking an electron from one atom's O 1s, In 3d, Ga 2p or Zn 2p shell and out of the cell, while the valence electrons relax, without spin, and the atoms and the other core electrons are held. That cost less the 1s level's depth is set against its mean over eight O, or two atoms of that metal, drawn at random from the perfect cell, and the difference is added to the initial-state shift. A defect's cell is aligned with the perfect one on the levels of the half of the atoms that lie furthest from the defect. The atoms described are any hydroxyl's O, the nearest metal to any H on metal and, where electrons are trapped, the nearby metal or pair of metals whose spheres gain most s electrons in r²SCAN. Beside an H, those must also match the metals that hold the electrons in our DFT code. If that leaves no O or no metal, the most changed one is added, which is that within 4 Å whose 1s level the defect moves most, up or down. In, Ga and Zn count as bonded to O within 2.65, 2.35 and 2.5 Å, and to H within 2.45, 2.2 and 2.25, and H to O within 1.3.", "film's_making": "The film is modelled by 8 cubic, periodic and stoichiometric cells of 171 atoms, with no surface and no hydrogen of their own. A learned potential cooled each from a melt, at 10 K/ps from 1,900 to 700 K, at no pressure. r²SCAN relaxed the cells to zero pressure, though a cube keeps a shear stress of about 1 GPa, and aged them: it put a vacancy (neutral, and +2) or a proton at each O, or a hydride beside each metal atom, relaxed, undid that and relaxed again, and kept any form that was over 0.04 eV lower with no O–O or metal–metal bond. A wider search can still find lower ones. A sputtered or ALD film isn't made so, and its structure may differ.", "known_errors": "An initial-state shift can have the wrong sign beside a defect: in our first 450 or so defects, r²SCAN's hole added 0.4 to 1.0 eV at a hydroxyl, and took 0.3 to 1.0 eV from a metal with trapped electrons, 0.2 ± 0.1 from a hydride's metal and 0.1 ± 0.2 from an O beside a vacancy. Beside a charged defect that was alone, with no free carriers, the shifts would be roughly 0.2 eV higher for each positive charge and lower for each negative one, which can be 100% of them, and that isn't added. The few drawn atoms leave the zero of the shifts with a hole unsure by about 0.04 eV, or 8% of a shift of 0.5 eV. In five defects' cells, a cutoff of 600 eV or four k-points moved r²SCAN's shifts by at most 0.01 eV, or 2% of their mean size. Between gases, such shifts were within about 5% of those of PySCF with all electrons, though each metal had only two or three gases. No larger cell was tried, and no second code has repeated a film.", "lab_check": "Against hydroxyls' measured O 1s shifts in eight crystalline hydroxides and oxyhydroxides, r²SCAN's were 14% (0.16 eV) off on average, mostly too small, which passes our bar of 25%. LAK's and HSE06's were 12% off. In amorphous InGaZnO₄, ZnGa₂O₄ and ZnAl₂O₄, seven separations of O 1s from a metal's line, less the same in that metal's own oxide, were 92% (0.23 eV) off in r²SCAN, which misses that bar, though the sources themselves scatter by 0.1 to 0.3 eV. The shifts of metal–metal bonds in GaSe and InSe had the right sign and were 33% too small, but are too few for a test. No shift at a vacancy or a hydride was checked.", "series": "XPS shifts: added H atoms in amorphous In–Ga–Zn oxide (In:Ga:Zn = 1:2:1)", "cell": {"name": "cell 7, site 97", "atoms_with_no_defect": "In18 Ga36 Zn18 O99", "side_Å": 12.81, "film's_density_g/cm³": 5.66}, "charge": "−1", "hydrogen_is": "H on metal", "atoms_within_4_Å_of_the_defect_or_described_below,_by_their_numbers_in_this_cell,_xyz_in_Å": "H 171: 0.00 0.00 0.00; Ga 19: 0.60 0.66 1.33; Zn 61: -0.89 1.39 -1.28; O 72: 0.14 2.38 0.05; O 81: 1.04 -1.18 1.91; O 118: -0.63 -0.42 -2.43; O 136: 2.29 -0.88 -1.04; O 145: -2.13 -0.02 1.67; In 13: 0.51 -2.10 -1.74; O 161: -1.01 -2.68 -0.28; Zn 62: -1.67 -1.92 1.50; O 115: 2.39 1.43 1.15; Zn 68: 2.22 -2.12 0.74; Ga 20: 3.14 0.64 -0.33; O 110: 0.17 1.39 2.97; O 104: -2.70 1.77 -0.69; Ga 47: -3.31 0.35 0.32; O 97: -3.12 -1.00 -0.94; O 129: -0.26 2.24 -3.01; Ga 26: -2.61 -0.84 -2.71; Ga 45: 1.93 3.33 0.12; Ga 53: 0.12 0.58 -3.82; O 99: 1.46 -3.57 -0.33; Ga 39: -0.86 3.67 0.97; O 106: 2.98 2.24 -1.27; Zn 57: 1.75 2.39 -2.66", "about_this_form": ["This form came from a search for H on metal, which usually isn't the lowest at this charge: in r²SCAN a hydroxyl beside a metal–metal bond is often lower."], "atoms": [{"line": "O 1s of atom 81", "is": "the most changed O within 4 Å", "neighbours_(and_how_many_O_each_metal_has)": "Ga at 1.80 Å (4 O), Zn at 1.91 Å (4 O), Ga at 1.97 Å (4 O)", "from_the_defect_Å": 2.47, "in_the_perfect_film": "Ga at 1.87 Å (4 O), Ga at 1.88 Å (4 O), Zn at 1.96 Å (4 O)", "moved_from_there_Å": 0.3, "initial-state_shift_in_r²SCAN_eV": -0.24, "of_which_the_change_from_the_perfect_film_eV": -0.65, "shift_with_the_hole_eV": {"r²SCAN": -0.22, "LAK": -0.22, "HSE06": -0.25}}, {"line": "Ga 2p of atom 19", "is": "the nearest metal to an H on metal", "neighbours": "O at 1.85, 1.96, 1.97 and 2.19 Å; H at 1.60 Å; nearest metal Ga at 3.04 Å", "from_the_defect_Å": 1.6, "in_the_perfect_film": "O at 1.81, 1.87, 1.87 and 1.93 Å; nearest metal Zn at 2.99 Å", "moved_from_there_Å": 0.32, "initial-state_shift_in_r²SCAN_eV": -0.13, "of_which_the_change_from_the_perfect_film_eV": -0.35, "shift_with_the_hole_eV": {"r²SCAN": -0.29, "LAK": -0.29, "HSE06": -0.32}}], "other_atoms_within_4_Å": {"columns": "the atom (and its neighbours), its distance from the defect in Å, its initial-state shift in r²SCAN, and the change in that from the perfect film, in eV", "rows": ["Zn 61 (4 O and 1 H, was 4 O) 2.09 0.14 -0.08", "O 72 (Ga3Zn, was Ga2Zn) 2.38 -0.17 -0.51", "O 118 (InGa2Zn) 2.55 0.62 -0.08", "O 136 (InGa2Zn) 2.67 0.34 -0.14", "O 145 (InGaZn) 2.71 -0.37 -0.07", "In 13 (6 O) 2.78 0.64 -0.05", "O 161 (In2GaZn) 2.87 -0.30 -0.06", "Zn 62 (4 O) 2.95 -0.38 0.08", "O 115 (Ga3Zn) 3.02 0.18 -0.40", "Zn 68 (4 O) 3.16 -0.02 -0.13", "Ga 20 (4 O) 3.22 0.12 -0.19", "O 110 (InGaZn) 3.28 -0.41 -0.07", "O 104 (InGaZn) 3.30 -0.12 -0.10", "Ga 47 (4 O) 3.34 -0.37 -0.05", "O 97 (InGa2) 3.41 -0.57 -0.05", "O 129 (GaZn3) 3.76 0.20 -0.12", "Ga 26 (5 O) 3.85 -0.02 -0.12", "Ga 45 (6 O, was 5 O) 3.85 -0.19 -0.27", "Ga 53 (4 O) 3.87 -0.11 -0.04", "O 99 (In2GaZn) 3.87 0.14 -0.05", "Ga 39 (4 O) 3.89 -0.05 -0.22", "O 106 (Ga2Zn2) 3.94 0.13 -0.20", "Zn 57 (5 O) 3.98 -0.11 0.01"]}, "initial-state_shifts_in_r²SCAN_of_the_cell's_99_O": {"mean_change_from_the_perfect_film_of_the_13_within_4_Å_eV": -0.19, "greatest_eV": {"here": 0.81, "at_the_same_sites_in_the_perfect_film": 0.83}, "number_over_+0.8_eV": {"here": 3, "at_the_same_sites_in_the_perfect_film": 3}}, "rough_addition_to_the_shifts_beside_the_defect_if_it_were_alone,_with_no_background_or_free_carriers,_as_a_point_charge_in_the_film's_calculated_static_permittivity_eV": -0.21, "mean_seconds_for_one_hole_on_16_vCPUs,_with_the_last_two_starting_from_r²SCAN's_orbitals": {"the start in PBEsol": 298, "r²SCAN": 470, "LAK": 558, "HSE06": 3186}, "run_times": ["r²SCAN ground state, with core levels and field gradients, in VASP, 2 runs (171 to 172 atoms): 662 to 703 s each on 16 vCPUs (AMD EPYC, Intel Xeon).", "single points with a core hole in r²SCAN, then LAK, then HSE06, in VASP, 2 runs (172 atoms): 3,959 to 5,071 s each on 16 vCPUs (AMD EPYC).", "LAK ground state, with core levels and field gradients, in VASP (172 atoms): 635 s on 16 vCPUs (Intel Xeon).", "HSE06 ground state, with core levels and field gradients, in VASP (172 atoms): 2,936 s on 16 vCPUs (Intel Xeon)."]}